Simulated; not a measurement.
{"material": "amorphous SiO₂/largely crystalline HfO₂ with an oxide layer of 75% Nb and 25% Ta", "family": "dipole layers between amorphous silica and largely crystalline hafnia", "design": {"dopant": "Ta", "codopant": "Nb", "share": 75}, "added_cations_1e14_per_cm2": {"Nb": 5.44, "Ta": 1.81}, "method": "Learned potentials made this structure. NEP89 quenched the two films, and PET-MAD relaxed them, and then, with every mass set to 25 u, melted the middle of the stack at 5000 K, held it at 3200 K for 4.5 ps, cooled it to 1400 K in 9 ps and then to 100 K, and relaxed it. r²SCAN at 500 eV (PAW, Γ point, dipole correction) then relaxed it for up to 12 steps, towards 0.12 eV/Å. Atoms tagged 0 stayed where the potentials put them, and those tagged 2 moved as one body. The undoped stacks' and crystalline oxides' values were calculated beforehand in the DFT code, with the same PAW files. A threshold shift is the vacuum step of a blank, which is the same stack with a layer of HfO₂, less this stack's.", "check_against_measurements": "This method missed its check: for six elements, differences between mean shifts were 0.32 V off, where 0.25 was allowed and predicting no change gives 0.44. That supports a large change's direction, and not its size. The other quantities are unchecked. No measured shift was compared for Nb.", "limits": "There is no silicon channel, gate metal or fixed charge, and the layer was put at the interface by hand. The potentials have no explicit long-range electrostatics. PET-MAD's energies favour large dipoles more than r²SCAN's do, so it probably exaggerates differences between layers. The slab's free faces can set its gap. The melt's height is fixed by an assumed volume for each oxide, which the added thickness mostly repeats.", "note": "This is one small glass. Its step scatters from glass to glass by 0.6 to 1.2 V, depending on the layer, so only the mean of many is a prediction. A state's shares are as the DFT code divides it among the atoms, and another division would give other shares.", "zero_of_the_shifts": "The blank only adds HfO₂ to HfO₂, which should shift nothing, yet its vacuum step lies 0.26 ± 0.05 V from that of the stack with no layer, for an unknown cause. So the zero of these shifts is unsure by about that much, and those from the blank were mostly more negative than the measured ones.", "threshold_shift_of_all_cells_V": {"mean": -0.292, "standard_error": 0.065, "cells": 128, "mean_from_the_stack_with_no_layer": -0.027}, "r2SCAN": {"vacuum_step_hafnia_less_silica_eV": -1.22, "slab_gap_eV": 3.103, "highest_filled_state_shares": {"O": 0.94, "Si": 0.0, "Hf": 0.06, "Nb": 0.0, "Ta": 0.0}, "lowest_empty_state_shares": {"O": 0.32, "Si": 0.0, "Hf": 0.03, "Nb": 0.62, "Ta": 0.02}, "threshold_shift_V": -0.783, "largest_force_left_eV_per_angstrom": 0.116, "dopants": {"Nb": {"effective_coordination_number": 4.95, "oxygen_bond_angstrom": 1.934, "share_of_its_oxygens_on_Si": 0.15, "share_of_its_oxygens_on_Hf": 0.56}, "Ta": {"effective_coordination_number": 4.78, "oxygen_bond_angstrom": 1.937, "share_of_its_oxygens_on_Si": 0.09, "share_of_its_oxygens_on_Hf": 0.45}}, "Si_O_Si_bridges": 45, "oxygens_on_one_Si": 6, "O_O_bonds": 0}, "structure_from_the_learned_potentials": {"cell_angstrom": [10.5, 10.5, 31.0], "elements": "O O Si O Si Si Si O O O O Si O O O O O O O Si O Si O Si O Si Si O O Si O Si O O O O O Si O O Si O Si Si O O Si O O O O Si Si O O O Si O Si O O O O O O O O Si O Si Si O Hf O O Hf O Hf O O Hf O Hf O O O O O Hf Hf O O Hf O O O O Hf O O Hf O O O O O O O Hf Hf O O O O Hf O Hf O Hf Hf O O Hf Hf Hf O O Hf O O Hf O Hf O O O O Hf O Hf O O O O O O Nb O O Nb Nb O O Nb O O O O Nb Ta O O Ta O O Nb O O O O O O", "tags": "0111000110110110100101010110110110111100010001011111101100011000100111012211111112222121122112112121121111221221212222211222112122222111221121211111111111111111111111111111", "positions_angstrom": [[1.367, 3.552, 9.476], [1.324, 4.77, 11.863], [6.82, 4.975, 9.936], [4.517, 4.556, 12.434], [2.68, 0.043, 7.681], [1.785, 3.06, 7.98], [7.221, 2.867, 6.365], [2.476, 0.507, 14.023], [9.006, 8.923, 11.354], [1.906, 1.447, 7.913], [6.959, 10.445, 11.916], [4.309, 8.412, 12.758], [5.672, 4.278, 9.068], [0.726, 9.322, 14.824], [4.993, 9.796, 13.262], [3.459, 10.0, 9.027], [3.599, 2.831, 14.1], [0.466, 3.497, 7.054], [2.461, 7.602, 9.006], [2.525, 1.9, 14.856], [6.526, 1.433, 5.963], [1.851, 9.551, 13.681], [8.234, 2.994, 7.717], [8.062, 10.139, 10.808], [9.153, 5.465, 6.987], [5.664, 5.682, 12.446], [9.594, 1.632, 12.144], [6.089, 9.77, 7.197], [8.985, 0.977, 10.786], [5.947, 0.572, 12.973], [8.081, 5.749, 9.305], [0.111, 8.717, 11.225], [0.483, 2.282, 11.683], [5.876, 3.805, 6.577], [9.49, 0.534, 15.836], [0.421, 7.133, 11.214], [6.096, 6.043, 10.927], [1.521, 3.357, 11.08], [10.291, 7.312, 8.3], [7.688, 7.738, 7.775], [4.943, 3.433, 7.888], [9.703, 0.491, 13.286], [8.811, 6.591, 8.108], [9.366, 3.856, 6.834], [3.839, 0.305, 6.533], [3.892, 8.438, 11.18], [5.399, 0.698, 6.93], [2.982, 2.777, 11.428], [9.273, 5.264, 12.096], [6.936, 4.928, 13.173], [2.954, 8.381, 13.657], [0.239, 5.904, 12.228], [8.094, 4.192, 12.284], [5.242, 8.067, 8.987], [7.449, 3.806, 10.858], [6.957, 7.813, 17.044], [3.756, 8.474, 9.559], [8.5, 3.417, 5.445], [6.584, 8.789, 8.365], [5.219, 1.867, 12.317], [5.187, 7.086, 13.089], [1.533, 9.385, 7.384], [3.312, 3.668, 7.678], [7.314, 9.8, 9.414], [8.318, 5.723, 18.082], [0.505, 9.265, 9.777], [5.182, 1.82, 8.12], [9.744, 10.063, 14.613], [8.682, 2.796, 12.824], [4.098, 3.007, 12.569], [1.046, 8.33, 8.563], [1.078, 9.495, 12.257], [8.332, 9.573, 24.021], [4.834, 0.508, 25.548], [1.662, 6.756, 21.466], [10.162, 8.009, 21.493], [10.144, 1.076, 19.823], [1.404, 0.17, 20.118], [8.347, 4.035, 21.908], [2.852, 4.359, 20.113], [9.917, 2.472, 21.445], [10.079, 5.441, 23.739], [1.327, 4.322, 24.025], [3.082, 0.185, 23.736], [3.08, 5.432, 23.73], [2.364, 8.906, 19.606], [10.082, 0.19, 23.728], [1.385, 1.564, 21.612], [8.357, 5.0, 20.045], [6.582, 6.908, 25.121], [1.33, 0.507, 25.549], [7.605, 6.865, 20.326], [6.502, 8.235, 21.414], [1.327, 2.949, 25.499], [1.224, 4.051, 21.969], [8.88, 8.686, 14.539], [4.826, 2.95, 25.503], [6.745, 5.799, 16.605], [3.079, 2.906, 23.543], [4.767, 9.265, 21.837], [6.462, 2.577, 21.479], [8.329, 5.76, 25.555], [8.257, 6.119, 15.205], [10.084, 8.436, 19.542], [6.703, 1.135, 14.309], [1.236, 9.367, 21.809], [10.08, 8.163, 23.542], [6.58, 8.162, 23.538], [4.768, 5.17, 19.977], [10.081, 6.911, 25.127], [4.831, 5.759, 25.544], [5.677, 5.997, 18.336], [10.082, 2.914, 23.541], [1.081, 6.317, 18.8], [3.082, 6.905, 25.118], [3.081, 8.158, 23.534], [10.082, 1.657, 25.123], [6.582, 0.189, 23.731], [6.582, 1.655, 25.126], [3.109, 2.707, 21.466], [9.87, 6.09, 21.005], [8.332, 0.507, 25.549], [1.331, 9.572, 24.02], [3.081, 1.655, 25.127], [8.224, 7.832, 18.56], [4.771, 4.121, 21.858], [8.33, 8.202, 25.494], [3.307, 7.942, 21.215], [4.83, 8.2, 25.492], [8.333, 2.949, 25.496], [4.83, 4.317, 24.024], [6.582, 5.436, 23.733], [8.331, 4.324, 24.026], [5.614, 1.149, 19.203], [2.873, 1.457, 19.45], [8.392, 8.987, 21.897], [1.333, 8.201, 25.493], [4.832, 9.571, 24.02], [4.731, 1.614, 21.595], [9.715, 0.826, 17.82], [1.333, 5.76, 25.55], [5.031, 6.749, 21.353], [6.576, 2.91, 23.545], [6.574, 9.017, 19.529], [5.458, 1.168, 16.694], [8.638, 3.235, 15.473], [10.405, 3.556, 15.915], [10.044, 7.822, 17.011], [7.718, 1.642, 17.537], [6.985, 2.241, 15.862], [4.481, 7.496, 17.566], [0.216, 5.345, 16.024], [4.911, 6.579, 16.026], [1.089, 5.232, 20.384], [4.415, 3.571, 18.317], [2.881, 1.812, 16.439], [2.614, 7.811, 17.002], [10.132, 3.878, 19.901], [6.426, 10.417, 18.123], [4.064, 1.879, 17.977], [1.085, 2.662, 14.729], [0.339, 6.57, 13.707], [1.164, 8.144, 18.133], [8.14, 1.546, 21.42], [0.073, 2.684, 17.496], [9.765, 7.066, 15.214], [4.856, 9.362, 17.6], [6.172, 3.85, 16.036], [6.57, 4.013, 19.98], [0.871, 10.14, 18.002], [8.32, 9.861, 18.071], [3.707, 6.902, 19.322]]}, "structure_after_r2SCAN": {"cell_angstrom": [10.5, 10.5, 31.0], "elements": "O O Si O Si Si Si O O O O Si O O O O O O O Si O Si O Si O Si Si O O Si O Si O O O O O Si O O Si O Si Si O O Si O O O O Si Si O O O Si O Si O O O O O O O O Si O Si Si O Hf O O Hf O Hf O O Hf O Hf O O O O O Hf Hf O O Hf O O O O Hf O O Hf O O O O O O O Hf Hf O O O O Hf O Hf O Hf Hf O O Hf Hf Hf O O Hf O O Hf O Hf O O O O Hf O Hf O O O O O O Nb O O Nb Nb O O Nb O O O O Nb Ta O O Ta O O Nb O O O O O O", "tags": "0111000110110110100101010110110110111100010001011111101100011000100111012211111112222121122112112121121111221221212222211222112122222111221121211111111111111111111111111111", "positions_angstrom": [[1.367, 3.552, 9.476], [1.216, 4.756, 11.885], [6.822, 4.959, 9.947], [4.434, 4.456, 12.505], [2.68, 0.043, 7.681], [1.785, 3.06, 7.98], [7.221, 2.867, 6.365], [2.365, 0.428, 14.033], [8.943, 8.913, 11.335], [1.906, 1.447, 7.913], [6.845, 10.386, 11.958], [4.183, 8.32, 12.771], [5.672, 4.278, 9.068], [0.581, 9.276, 14.831], [4.877, 9.679, 13.302], [3.459, 10.0, 9.027], [3.39, 2.763, 14.184], [0.466, 3.497, 7.054], [2.461, 7.602, 9.006], [2.298, 1.798, 14.896], [6.526, 1.433, 5.963], [1.714, 9.485, 13.697], [8.234, 2.994, 7.717], [7.971, 10.129, 10.851], [9.153, 5.465, 6.987], [5.569, 5.595, 12.465], [9.505, 1.607, 12.199], [6.089, 9.77, 7.197], [8.86, 0.981, 10.847], [5.812, 0.465, 13.035], [8.081, 5.749, 9.305], [0.048, 8.705, 11.214], [0.365, 2.278, 11.673], [5.876, 3.805, 6.577], [9.266, 0.39, 15.879], [0.34, 7.12, 11.286], [6.046, 5.972, 10.96], [1.429, 3.344, 11.097], [10.291, 7.312, 8.3], [7.688, 7.738, 7.775], [4.943, 3.433, 7.888], [9.577, 0.446, 13.327], [8.811, 6.591, 8.108], [9.366, 3.856, 6.834], [3.839, 0.305, 6.533], [3.848, 8.399, 11.176], [5.399, 0.698, 6.93], [2.863, 2.728, 11.495], [9.167, 5.236, 12.099], [6.842, 4.854, 13.193], [2.801, 8.294, 13.626], [0.125, 5.884, 12.296], [8.016, 4.144, 12.31], [5.242, 8.067, 8.987], [7.426, 3.766, 10.856], [6.248, 7.642, 17.351], [3.756, 8.474, 9.559], [8.5, 3.417, 5.445], [6.584, 8.789, 8.365], [5.073, 1.777, 12.425], [5.05, 6.986, 13.104], [1.533, 9.385, 7.384], [3.312, 3.668, 7.678], [7.314, 9.8, 9.414], [7.807, 5.566, 18.183], [0.505, 9.265, 9.777], [5.182, 1.82, 8.12], [9.588, 9.963, 14.625], [8.608, 2.774, 12.904], [3.954, 2.925, 12.665], [1.046, 8.33, 8.563], [0.973, 9.504, 12.258], [7.737, 9.194, 24.133], [4.239, 0.129, 25.66], [1.073, 6.439, 21.562], [9.608, 7.695, 21.609], [9.602, 0.806, 19.902], [0.851, -0.134, 20.242], [7.773, 3.717, 21.992], [2.276, 4.077, 20.219], [9.335, 2.165, 21.54], [9.484, 5.061, 23.851], [0.732, 3.942, 24.137], [2.487, -0.194, 23.848], [2.485, 5.053, 23.842], [1.826, 8.593, 19.78], [9.487, -0.189, 23.84], [0.819, 1.253, 21.716], [7.772, 4.708, 20.142], [5.987, 6.529, 25.233], [0.735, 0.128, 25.661], [7.002, 6.574, 20.414], [5.939, 7.909, 21.55], [0.732, 2.57, 25.611], [0.618, 3.732, 22.056], [8.718, 8.588, 14.532], [4.232, 2.571, 25.615], [6.274, 5.576, 16.687], [2.484, 2.527, 23.655], [4.192, 8.922, 21.949], [5.875, 2.227, 21.549], [7.734, 5.381, 25.667], [7.782, 6.135, 15.362], [9.534, 8.167, 19.654], [6.493, 0.967, 14.43], [0.644, 9.054, 21.935], [9.485, 7.784, 23.654], [5.986, 7.782, 23.65], [4.203, 4.859, 20.051], [9.486, 6.531, 25.239], [4.236, 5.38, 25.656], [5.142, 5.636, 18.39], [9.487, 2.535, 23.653], [0.58, 6.04, 18.901], [2.487, 6.526, 25.23], [2.486, 7.779, 23.646], [9.487, 1.278, 25.235], [5.988, -0.19, 23.843], [5.987, 1.276, 25.238], [2.553, 2.381, 21.567], [9.283, 5.786, 21.093], [7.737, 0.128, 25.661], [0.736, 9.193, 24.132], [2.486, 1.276, 25.239], [7.727, 7.608, 18.734], [4.196, 3.765, 21.942], [7.735, 7.823, 25.606], [2.752, 7.598, 21.367], [4.235, 7.821, 25.604], [7.738, 2.57, 25.608], [4.235, 3.938, 24.136], [5.987, 5.057, 23.845], [7.736, 3.945, 24.138], [5.241, 0.978, 19.369], [2.371, 1.12, 19.553], [7.822, 8.629, 22.036], [0.738, 7.821, 25.605], [4.237, 9.192, 24.132], [4.145, 1.263, 21.722], [9.296, 0.585, 17.881], [0.738, 5.38, 25.662], [4.458, 6.407, 21.481], [5.981, 2.531, 23.657], [6.228, 8.877, 19.755], [5.092, 0.922, 16.822], [8.222, 3.018, 15.565], [10.023, 3.264, 15.933], [9.71, 7.59, 17.028], [7.365, 1.484, 17.68], [6.589, 2.037, 16.028], [4.11, 7.28, 17.703], [-0.285, 5.069, 15.995], [4.461, 6.388, 16.119], [0.5, 4.913, 20.481], [3.886, 3.236, 18.476], [2.568, 1.604, 16.49], [2.222, 7.641, 17.12], [9.537, 3.588, 19.972], [5.988, 10.168, 18.29], [3.612, 1.539, 18.116], [0.834, 2.508, 14.76], [0.117, 6.478, 13.806], [0.777, 7.849, 18.252], [7.576, 1.221, 21.547], [-0.298, 2.445, 17.543], [9.404, 6.899, 15.273], [4.325, 9.244, 17.919], [5.753, 3.653, 16.183], [6.004, 3.725, 20.088], [0.399, 9.847, 18.15], [7.847, 9.591, 17.991], [3.249, 6.667, 19.41]]}, "run_times": ["melt and quench of 2 cells with the learned potential PET-MAD, 64 runs (172 atoms): 2,526 to 6,703 s each on 4 vCPUs (AMD EPYC, Intel Xeon).", "r²SCAN relaxation, 128 runs (172 atoms): 105 to 1,336 s each on 16 vCPUs (AMD EPYC, Intel Xeon).", "HSE06 single point, 4 runs (172 atoms): 536 to 884 s each on 16 vCPUs (AMD EPYC)."]}